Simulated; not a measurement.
{"formula": "W3Mn", "space_group": "Pm-3n", "property": "plasma frequency and Fermi velocity", "method": {"name": "r²SCAN", "program": "The DFT code and BoltzTraP2 26.3.1", "known_error": "In our tests on 28 metals, its plasma frequencies missed the measured ones by 13% in the median and were mostly too high, most of all in the magnets Fe and FeSn, at 1.7 and 2.6 times the measured."}, "notes": ["BoltzTraP2 interpolated the bands from 511 irreducible k-points. The sums over the Fermi surface are at 300 K, without spin–orbit coupling. The plasma frequency is Drude's, unscreened. All electrons are taken to have one mean free path λ, which isn't calculated. Correlations that make electrons heavier are left out.", "These are the figures of the magnetic order that is given, and can change much with that order.", "The remaining notes are on the crystal's structure and ground state.", "r²SCAN can give a metal moments that are too large, or that the real one lacks, and can choose the wrong order."], "values": {"plasma_frequency_eV": 2.22, "rms_fermi_velocity_1e5_m_per_s": 2.12, "resistivity_times_mean_free_path_1e-16_ohm_m2": 24.7}, "structure": {"cell": {"a": 4.949}, "sites": [["W", "6c", 0.25, 0, 0.5], ["Mn", "2a", 0, 0, 0]], "relaxed_in": "r²SCAN", "starting_structure": "a calculated one from the Alexandria database"}, "ground_state": {"method": "r²SCAN", "program": "dft", "energy_above_hull_meV_per_atom": 139, "magnetic_order": "antiferromagnetic"}, "notes_on_the_results": {"notes": ["On their own k-mesh, these sums have 0.64 states per eV and atom at the Fermi level."]}, "run_times": {"this_property": ["r²SCAN single point with band energies, 10 runs (16 atoms, 432 k-points, spin-polarised): from 23 s (bands at 20 k-points) to 6.9 min (bands at 320 k-points) on 16 vCPUs (Intel Xeon), summing to 24 min.", "BoltzTraP2, band interpolation and Boltzmann transport, 5 runs (16 atoms, 16 bands): from 5 s (20 irreducible k-points) to 13 s (511 irreducible k-points) on 4 vCPUs (AMD EPYC), summing to 34 s.", "Together these used 6.4 vCPU-hours."]}}